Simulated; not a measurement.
{"formula": "Y2S3", "space_group": "Pnma", "property": "band gap", "method": {"name": "HSE06, without phonons or spin–orbit coupling, but for the values that name the coupling", "program": "dft", "known_error": "In our tests on 150 semiconductors to which it gave 1 to 4 eV, HSE06 missed the measured gap by 0.3 eV on average, and was up to about 1 eV too narrow in ionic ones."}, "notes": ["The remaining notes are on the crystal's structure and ground state.", "A real form can lie above another if it is made at high pressure or temperature. DFT can also misrank two forms, as r²SCAN puts rutile above anatase, and hcp Co above bcc."], "caution": "The crystal's structure or ground state is in some doubt; see the notes after the results.", "values": {"band_gap_eV": 1.45, "gap_type": "direct", "valence_top_at": "Γ", "conduction_bottom_at": "Γ", "least_direct_gap_eV": 1.45, "band_gap_with_spin_orbit_eV": 1.44}, "measured": ["Measured on Y2S3 (monoclinic, P21/m): band gap 2.58 eV."], "structure": {"cell": {"a": 10.638, "b": 3.872, "c": 10.512}, "sites": [["Y", "4c", 0.0099, 0.25, 0.1869], ["Y", "4c", 0.1916, 0.25, 0.5046], ["S", "4c", 0.1188, 0.25, 0.9445], ["S", "4c", 0.273, 0.25, 0.1949], ["S", "4c", 0.4535, 0.25, 0.8729]], "relaxed_in": "r²SCAN", "starting_structure": "a calculated one from the Materials Project"}, "ground_state": {"method": "r²SCAN", "program": "dft", "energy_above_hull_meV_per_atom": 17, "band_gap_eV": 0.99, "magnetic_order": "none"}, "notes_on_the_results": {"notes": ["The gap with spin–orbit coupling is HSE06's, less the 0.01 eV that the coupling takes from the gap in r²SCAN on this structure.", "The remaining notes are on the crystal's structure and ground state.", "The crystal lies 17 meV per atom above another structure of this formula, one built by analogy with a form of Tm₂S₃, in space group Ia-3."]}, "run_times": {"this_property": ["HSE06 single point (20 atoms, 32 k-points): 22 s on 32 vCPUs (AMD EPYC).", "r²SCAN+SOC single point with band energies (20 atoms, 32 k-points, with a search for the band edges over many further k-points): 30 s on 16 vCPUs (AMD EPYC).", "Together these used 20 vCPU-minutes.", "Of these, the runs added for a study of the band edges with spin–orbit coupling (methods run: r²SCAN+SOC) used 8.0 vCPU-minutes.", "A calculation may also rest on runs that weren't added for it."]}}